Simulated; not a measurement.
{"step": "BF3* → BF2* + F*", "face": "Rh(211)", "about": "Part of a network of reactions for the thermal atomic layer deposition of Rh on itself. The slab was cut from the crystal at rev-vdW-DF2's lattice (a = 3.811 Å), and is 8.4 Å thick, with its lowest 50% of atoms held. It has (111) terraces three atoms wide, between (100) steps. In rev-vdW-DF2's tests of this slab with Cl, CO and an adatom, a finer k-mesh than the energies' moved an energy of adsorption by up to 0.02 eV (1.3%), a wider cell (where the site was the same) by 0.006 eV (0.4%), and more held layers by 0.03 eV (1.7%), where the percentages are of those energies' mean size. The clean slab has no moment in rev-vdW-DF2, but r²SCAN+rVV10 has a magnetic state that is 2 meV an atom lower, which isn't used.", "method": "Plane-wave PAW DFT in our DFT code. rev-vdW-DF2 made the structures and vibrations, from starts that learned potentials proposed, and r²SCAN+rVV10, optB88-vdW and RPBE are single points on those structures. optB88-vdW is close kin to rev-vdW-DF2, so their agreement shows little, and RPBE has no dispersion, so it binds large fragments too weakly. A star marks what is adsorbed. Each fragment is alone in its cell on a clean face, where a film that grows is crowded and rough. Energies are electronic, with no zero-point energy unless they say so. The slab is Rh72, with its lowest 36 atoms held, in a cell of 1.07 nm² by 25 Å, with a dipole correction. Its k-mesh is 2×2 shifted for structures and 3×3 for energies, which are extrapolated from a Gaussian smearing of 0.2 eV. Each energy had a search for lower electronic states. rev-vdW-DF2's also tested for a magnet, and the other methods have spin only where it found one. Wavenumbers are with the slab held still, so by the reduced mass the stretch of a bond to one of its atoms is too low, by up to about half where that atom is much the lighter. Reactants and products are each at their lowest found, and apart, from runs that aren't among those timed here. Free molecules and solids were relaxed in rev-vdW-DF2 too, in cells and meshes of their own, and each method has one cutoff for them and the slab. Atoms count as bonded within 1.22 times the sum of their covalent radii plus 0.1 Å, and hollows of different stacking aren't told apart.", "search": "The learned potential PET-MAD began 18 scans and 40 guesses with the bonds half made, and refined the lowest, which it also tried at 24 other places. Another learned potential climbed from 32 copies of the lowest tops. DFT tried 4 of the lowest paths, and a lower one may exist. Moves between sites and conformers are taken to be faster than the step. One calculator jumped between all these structures, which is the likely cause of any warning on its trajectory's energy.", "known_errors": ["Against 15 barriers of small molecules on Ru, Rh, Ir and NiAl, derived from measurements (three are those of functionals that match molecular beams, one of them RPBE), the mean absolute error was 0.41 eV (46% of the mean size) in rev-vdW-DF2, 0.50 (55%) in r²SCAN+rVV10, 0.35 (39%) in optB88-vdW and 0.16 (18%) in RPBE. On average rev-vdW-DF2 put the 7 from the gas 0.56 eV (77%) too low, the 5 splittings on the surface 0.29 eV (31%) too low and the 3 recombinations 0.28 eV (22%) too high. In rev-vdW-DF2, 29 differences between them of over 0.2 eV (0.87 on average) were 58% off, and 86% had the right sign. So rev-vdW-DF2 missed our pass mark (0.2 eV and 25%, with differences under 50% off and 85% right in sign). RPBE met it. Trends between faces are barely tested. No measured case had a halogen, a precursor or a large ligand, or was on Mo or a silicide.", "A random 162 steps were searched again on PET-MAD alone, about three times as hard and from another seed. In rev-vdW-DF2 its top was over 0.1 eV lower (about 14% of a typical barrier) in 24, and that much higher in 11. Only 10 of the lower ones were converged saddles that lead to the products, and those were at most 0.5 eV lower.", "As a test of the program alone, VASP made r²SCAN+rVV10 single points on the same structures for 1099 steps of smaller fragments without spin. Its barriers differed from our DFT code's by a mean 0.004 eV (0.6% of their mean size), and by at most 0.03."], "outcome": "The top is a saddle that was converged on DFT's forces, with a negative curvature along its mode. DFT relaxations from its two sides gave the structures before and after it. Those could stop at 0.05 eV/Å, so either may be a shelf and no true minimum.", "top_above_the_reactants_eV": {"rev-vdW-DF2": 0.66, "r²SCAN+rVV10": 0.56, "optB88-vdW": 0.67, "RPBE": 0.94, "range": "0.38 eV, 54% of their mean size (0.11 eV without RPBE)"}, "top_above_the_free_molecule_eV": {"rev-vdW-DF2": 0.4, "r²SCAN+rVV10": 0.16, "optB88-vdW": 0.34, "RPBE": 1.05, "range": "0.89 eV, 183% of their mean size (0.24 eV without RPBE)", "signs": "agree"}, "reaction_energy_eV": {"rev-vdW-DF2": 0.27, "r²SCAN+rVV10": 0.09, "optB88-vdW": 0.32, "RPBE": 0.59, "range": "0.50 eV, 157% of their mean size (0.23 eV without RPBE)", "signs": "agree"}, "rates": {"about": "By transition-state theory, at kT/h over the highest in free energy of the top and the two sides, with no tunnelling, diffusion or count of equivalent paths. Where two fragments meet, a constant is per site, and is to be multiplied by both coverages. The adsorbate's atoms vibrate harmonically on a rigid slab, with imaginary modes and those under 50 cm⁻¹ raised to that, which understates the entropy of what is loosely bound.", "°C": [200, 300, 400], "forward": {"rev-vdW-DF2_zero_point_change_to_the_top_eV": -0.06, "rev-vdW-DF2_prefactor_over_the_top_at_300_°C_per_s": "1.8e+11", "log10_rate_constant_per_s": {"rev-vdW-DF2": [4.9, 6.0, 6.8], "r²SCAN+rVV10": [6.0, 6.9, 7.6], "optB88-vdW": [4.7, 5.9, 6.7], "RPBE": [1.9, 3.5, 4.7], "range": [4.1, 3.4, 2.9], "range_without_RPBE": [1.3, 1.0, 0.9]}}, "backward": {"rev-vdW-DF2_zero_point_change_to_the_top_eV": 0.01, "rev-vdW-DF2_prefactor_over_the_top_at_300_°C_per_s": "2.4e+12", "log10_rate_constant_per_s": {"rev-vdW-DF2": [8.2, 8.9, 9.5], "r²SCAN+rVV10": [7.4, 8.2, 8.9], "optB88-vdW": [8.5, 9.2, 9.7], "RPBE": [8.5, 9.2, 9.7], "range": [1.1, 1.0, 0.8], "range_without_RPBE": [1.1, 1.0, 0.8]}}, "from_the_gas": {"about": "Of an ideal gas that is trapped at every collision, and then either leaves or takes this step, on 15 sites a nm².", "collisions_per_site_and_s_at_10_Pa": [9800.0, 8900.0, 8200.0], "log10_chance_per_collision": {"rev-vdW-DF2": [-7.5, -6.6, -6.0], "r²SCAN+rVV10": [-4.9, -4.5, -4.1], "optB88-vdW": [-6.9, -6.1, -5.5], "RPBE": [-14.4, -12.3, -10.8], "range": [9.5, 7.8, 6.7], "range_without_RPBE": [2.6, 2.1, 1.9]}}}, "in_rev-vdW-DF2": {"apart": {"BF3*": "no bond to the slab", "F*": "F to 2 Rh", "BF2*": "B to 2 Rh"}, "along_the_path": {"before": {"eV_against_the_top_on_the_structures_mesh": -0.63, "parting_F1–B2_Å": 1.32, "bonded": "no bond to the slab"}, "top": {"eV_against_the_top_on_the_structures_mesh": 0.0, "parting_F1–B2_Å": 2.02, "bonded": "F to 2 Rh; B to 1 Rh"}, "after": {"eV_against_the_top_on_the_structures_mesh": -0.19, "parting_F1–B2_Å": 3.29, "bonded": "F to 2 Rh; B to 1 Rh"}}, "at_the_top": {"bonds_to_the_slab_Å": {"F1–Rh(s)": [2.2, 2.2], "B2–Rh(s)": [2.1]}, "own_bonds_Å": {"B2–F3": 1.34, "B2–F4": 1.34}, "bader_charge_e": -0.49, "bader_charges_e": {"F1": -0.64, "B2": 1.82, "F3": -0.84, "F4": -0.84}, "work_function_eV": {"clean": 5.15, "with_it": 5.76}, "d_band_centre_of_the_bonded_atoms_when_clean_eV": -1.69, "largest_move_of_a_slab_atom_Å": 0.07, "wavenumbers_cm-1": "242i 44 76 101 177 217 247 307 432 548 1040 1246", "structure_Å": "F1 0.00 0.00 1.72; B2 -1.27 -1.54 1.44; F3 -0.57 -2.49 2.09; F4 -2.33 -1.03 2.08; Rh(s) -0.87 1.10 0.02; Rh(s) 1.25 -0.64 0.02; Rh(s) -1.20 -1.47 -0.65"}}, "notes": ["In RPBE the reactant lies above the free molecule at this structure, so that method's rates here mean little.", "No barrier was sought between the gas and its adsorbed state."], "run_times": ["a search for a fragment's poses with the learned potential PET-MAD (76 atoms): 338 s on 16 vCPUs (AMD EPYC).", "a search for a step's saddles with the learned potential PET-MAD (76 atoms): 762 s on 16 vCPUs (Intel Xeon).", "rev-vdW-DF2 search for a saddle and its ends in our DFT code, with the learned potential PET-MAD choosing the steps, 2 runs (76 atoms): 476 to 784 s each on 16 vCPUs (AMD EPYC).", "rev-vdW-DF2 relaxation of a slab in our DFT code (72 atoms): 34 s on 16 vCPUs (AMD EPYC).", "rev-vdW-DF2 single point on a slab in our DFT code, with a search for lower electronic states, 3 runs (72 to 76 atoms): 25 to 855 s each on 16 vCPUs (AMD EPYC, Intel Xeon).", "r²SCAN+rVV10 single point on a slab in our DFT code, with a search for lower electronic states, 2 runs (72 to 76 atoms): 122 to 185 s each on 16 vCPUs (AMD EPYC).", "optB88-vdW single point on a slab in our DFT code, with a search for lower electronic states, 2 runs (72 to 76 atoms): 38 to 54 s each on 16 vCPUs (AMD EPYC).", "RPBE single point on a slab in our DFT code, with a search for lower electronic states, 2 runs (72 to 76 atoms): 29 to 58 s each on 16 vCPUs (AMD EPYC, Intel Xeon).", "searches for saddles and their ends with a learned potential, and not DFT (76 atoms): 8 s on one shared H100.", "rev-vdW-DF2 force constants of an adsorbate by finite differences in our DFT code (76 atoms): 508 s on 16 vCPUs (Intel Xeon)."]}